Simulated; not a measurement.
{"subject": "Diffusion of Cu along the Σ11 (332)[1-10] symmetric tilt boundary of Ta (bcc)", "series": ["Solutes and the host's own atoms diffusing along the Σ11 (332)[1-10] symmetric tilt boundary of Ta (bcc), in which the moving element changes", "Diffusion of Cu along grain boundaries of Ta (bcc), in which the boundary changes", "Diffusion of Cu along the Σ11 (332)[1-10] symmetric tilt boundary of metals, in which the host changes"], "method": "Plane-wave PAW r²SCAN, at a cutoff of 450 eV, with no spin–orbit coupling, zero-point energy, tunnelling or entropy. The periodic cell has 160 sites and one defect, 10.8 Å from its images. Its size is fixed, as are the atoms at its second boundary, 14.2 Å away. The perfect crystal's cell has 128 sites, and meshes that are about as dense. A learned potential proposed the defect's forms and the hops between them, some of several atoms at once, within about 4.5 Å of the boundary. An optimiser of ours then relaxed on r²SCAN's forces the forms that might be lowest, and the forms and saddles of the lowest routes, aiming at 0.03 eV/Å, on 4 k-points and with a Gaussian smearing of 0.25 eV. Those runs had no spin. It passed by those of the host's hops that the potential, corrected by the case's DFT results, put about 0.3 eV or more under their route's top. For some lesser hop it found only a path that stays under the route's top, and no saddle. Hops in which atoms pass from site to site in a ring round the cell were left out. Each relaxed hop was traced from end to end, in steps that move no atom by more than about 1 Å, so a short one may have no points but its ends and its top. No frequencies were calculated. Each energy is a single point on 21 k-points, with a search for lower electronic states, extrapolated from a smearing of 0.15 eV. There the program solves a few k-points and interpolates to the rest, and the search's trials take a coarser mesh. The other methods are such single points on r²SCAN's deciding structures, on 21 k-points, scaled to their own volume of Ta: PBEsol (360 eV, lengths × 0.9924) and RPBE (360 eV, lengths × 1.0104). Lengths, charges and moments are r²SCAN's. A route is a chain of hops that carries Cu on without end, at least partly along the named direction, and its migration barrier is its highest point over that defect's lowest form. A guest and its vacancy or extra atom travel together, within about half the cell's width, so routes on which they part are left out. Each activation energy counts from the lowest state in its own cell, so where the boundary binds the mover it can have a higher one than the crystal and still carry more. An activation energy adds the cost of forming that defect from the lowest state of Cu in the same cell, with the host's atoms taken from or given to the perfect crystal.", "known_errors": "In random cases without a gap, a second search, twice as hard and on another potential, changed the easiest direction's value by 0.03 eV on average (2% of the mean value), and by over 0.1 eV in 4 of 32, and the other direction's by 0.02 eV on average (1% of the mean value), and by over 0.1 eV in 3 of 32. In tests, mostly of metals' grain boundaries, a new search in a cell of about twice the area changed the easiest direction's value by 0.15 eV on average (8% of the mean value), and by over 0.1 eV in 7 of 12, and the other direction's by 0.13 eV on average (6% of the mean value), and by over 0.1 eV in 3 of 11. One ordered boundary or interface at 0 K isn't a real one, which is more disordered and has many routes.", "lab_check": "This sort missed its lab check, of activation energies in metals. Differences between guests in one metal were off by 0.41 eV, or 148% of their measured size. Differences between metals' self-diffusion were off by 0.50 eV, or 54% of their measured size. Most guests' measurements are of the triple product, which includes segregation, and were compared with the route's top over the guest in the perfect crystal. The median of three of our higher-energy boundaries stood for a polycrystal. Each was taken in its easiest direction, though a real polycrystal needs the harder ones too.", "clean_boundary": {"method": "r²SCAN", "crystal": "bcc", "sigma": 11, "disorientation_deg": 50.48, "energy_J_m2": 1.245, "excess_volume_A": 0.1, "work_of_separation_J_m2": 4.55, "roomiest_hole_radius_A": 2.01, "roomiest_hole_radius_in_the_bulk_A": 1.85, "repeat_in_coincidence_cells": 1, "found_by": "A search of 11,610 trials on interatomic potentials, ranked by the learned PET-MAD, varied the grains' slide, the boundary's number of atoms and its repeat, at the crystal's composition. r²SCAN relaxed the lowest candidates, and this is the lowest of those that ended soundly, or the simplest that ties with it."}, "in_the_perfect_crystal": [{"defect": "Cu on a site", "searched": {"PET-MAD": {"starts": 5, "forms": 1}, "r²SCAN": {"forms": 1}}, "forms": [{"form": "A", "Cu": {"neighbours_A": {"Ta": [2.84, 2.84, 2.84, 2.84, 2.84, 2.84, 2.84, 2.84, 3.32, 3.32, 3.32, 3.32, 3.32, 3.32]}, "next_atom_beyond_those_A": 4.66, "Voronoi_volume_A3": 17.8, "from_the_nearest_Ta_site_A": 0.0, "Bader_charge_e": -0.8}, "over_the_lowest_form_eV": {"r²SCAN": 0.0}}], "lowest_form_over_the_lowest_state_of_Cu_here_eV": {"r²SCAN": 0.0, "PBEsol": 0.0, "RPBE": 0.0}}, {"defect": "Cu in place of Ta, with one Ta vacancy", "searched": {"PET-MAD": {"starts": 25, "forms": 5, "paths": 8}, "r²SCAN": {"forms": 2, "paths": 1}}, "forms": [{"form": "A", "Cu": {"neighbours_A": {"Ta": [2.81, 2.81, 2.81, 2.81, 2.83, 2.83, 2.83, 2.83, 3.23, 3.28, 3.28, 3.28, 3.28]}, "next_atom_beyond_those_A": 4.6, "Voronoi_volume_A3": 17.5, "from_the_nearest_Ta_site_A": 0.08, "Bader_charge_e": -0.92}, "emptiest_Ta_site_before_it_was_emptied": {"neighbours_A": {"Ta": [2.86, 2.86, 2.86, 2.86, 2.86, 2.86, 2.86, 2.86, 3.3, 3.3, 3.3, 3.3, 3.3, 3.3]}, "next_atom_beyond_those_A": 4.67, "Voronoi_volume_A3": 18.0}, "nearest_atom_to_that_site_now_A": 2.68, "Cu_to_that_A": 3.38, "over_the_lowest_form_eV": {"r²SCAN": 0.0}}, {"form": "B", "Cu": {"neighbours_A": {"Ta": [2.8, 2.8, 2.81, 2.82, 2.86, 2.86, 2.86, 3.22, 3.23, 3.23, 3.3, 3.3, 3.3]}, "next_atom_beyond_those_A": 4.59, "Voronoi_volume_A3": 18.9, "from_the_nearest_Ta_site_A": 0.03, "Bader_charge_e": -0.75}, "emptiest_Ta_site_before_it_was_emptied": {"neighbours_A": {"Ta": [2.86, 2.86, 2.86, 2.86, 2.86, 2.86, 2.86, 2.86, 3.3, 3.3, 3.3, 3.3, 3.3, 3.3]}, "next_atom_beyond_those_A": 4.67, "Voronoi_volume_A3": 18.0}, "nearest_atom_to_that_site_now_A": 2.66, "Cu_to_that_A": 2.89, "over_the_lowest_form_eV": {"r²SCAN": 0.4}}], "lowest_form_over_the_lowest_state_of_Cu_here_eV": {"r²SCAN": 2.7, "PBEsol": 2.75, "RPBE": 2.52}, "main_hops": [{"hop": 1, "between_forms": ["B", "B"], "atoms_that_move_A": [["Cu", 2.93]], "Cu_at_the_top": {"neighbours_A": {"Ta": [2.73, 2.73, 2.73, 2.74, 2.74, 2.74]}, "next_atom_beyond_those_A": 3.41, "Voronoi_volume_A3": 20.2, "Bader_charge_e": -0.61}, "top_over_its_two_ends_eV": {"r²SCAN": [0.78, 0.78]}, "top_over_the_lowest_form_eV": {"r²SCAN": 1.18}}], "lowest_route_in_any_direction": {"hops_in_a_repeat": 5, "repeat_A": 2.86, "highest_hop": 1, "migration_barrier_eV": {"r²SCAN": 1.18, "PBEsol": 1.07, "RPBE": 0.98}}}, {"defect": "Cu as an interstitial, or on a site beside an interstitial Ta atom", "searched": {"PET-MAD": {"starts": 77, "forms": 7, "paths": 227}, "r²SCAN": {"forms": 2, "paths": 4, "further_tops_looked_at": 16}}, "forms": [{"form": "A", "Cu": {"neighbours_A": {"Ta": [2.24, 2.35, 2.36, 2.62, 2.62]}, "next_atom_beyond_those_A": 3.12, "Voronoi_volume_A3": 15.0, "from_the_nearest_Ta_site_A": 1.36, "Bader_charge_e": -1.16}, "host_atoms_well_off_their_sites": 1, "over_the_lowest_form_eV": {"r²SCAN": 0.0}}, {"form": "B", "Cu": {"neighbours_A": {"Ta": [2.26, 2.27, 2.5, 2.51, 2.78, 2.79]}, "next_atom_beyond_those_A": 3.15, "Voronoi_volume_A3": 14.8, "from_the_nearest_Ta_site_A": 1.51, "Bader_charge_e": -1.17}, "over_the_lowest_form_eV": {"r²SCAN": 0.04}}], "lowest_form_over_the_lowest_state_of_Cu_here_eV": {"r²SCAN": 2.81, "PBEsol": 3.08, "RPBE": 2.91}, "main_hops": [{"hop": 1, "between_forms": ["A", "A"], "atoms_that_move_A": [["Cu", 2.37], ["Ta", 0.99], ["Ta", 0.92]], "Cu_at_the_top": {"neighbours_A": {"Ta": [2.26, 2.27, 2.5, 2.51, 2.77, 2.8]}, "next_atom_beyond_those_A": 3.14, "Voronoi_volume_A3": 14.8, "Bader_charge_e": -1.17}, "top_over_its_two_ends_eV": {"r²SCAN": [0.04, 0.04]}, "top_over_the_lowest_form_eV": {"r²SCAN": 0.04}}], "lowest_route_in_any_direction": {"hops_in_a_repeat": 2, "repeat_A": 3.3, "highest_hop": 1, "migration_barrier_eV": {"r²SCAN": 0.04, "PBEsol": 0.05, "RPBE": 0.05}}}], "at_the_boundary": [{"defect": "Cu on a site", "searched": {"PET-OMAD": {"starts": 22, "forms": 6}, "r²SCAN": {"forms": 1}}, "forms": [{"form": "A", "Cu": {"height_A": 0.72, "neighbours_A": {"Ta": [2.59, 2.61, 2.7, 2.79, 2.79, 2.9, 2.96, 2.97, 2.98, 2.98, 3.13, 3.3]}, "next_atom_beyond_those_A": 4.33, "Voronoi_volume_A3": 16.5, "from_the_nearest_Ta_site_A": 0.13, "Bader_charge_e": -0.92}, "over_the_lowest_form_eV": {"r²SCAN": 0.0}}], "lowest_form_over_the_lowest_state_of_Cu_here_eV": {"r²SCAN": 0.0, "PBEsol": 0.0, "RPBE": 0.0}}, {"defect": "Cu in place of Ta, with one Ta vacancy", "searched": {"PET-OMAD": {"starts": 160, "forms": 124, "paths": 298}, "r²SCAN": {"forms": 10, "paths": 5, "further_tops_looked_at": 7}}, "forms": [{"form": "A", "Cu": {"height_A": 0.71, "neighbours_A": {"Ta": [2.53, 2.54, 2.65, 2.8, 2.83, 2.83, 2.93, 2.93, 2.93, 2.94, 3.09]}, "next_atom_beyond_those_A": 4.28, "Voronoi_volume_A3": 15.9, "from_the_nearest_Ta_site_A": 0.2, "Bader_charge_e": -1.04}, "emptiest_Ta_site_before_it_was_emptied": {"height_A": 1.94, "neighbours_A": {"Ta": [2.62, 2.76, 2.79, 2.82, 2.85, 2.85, 2.96, 2.96, 3.2, 3.2, 3.25, 3.3]}, "next_atom_beyond_those_A": 3.83, "Voronoi_volume_A3": 17.7}, "nearest_atom_to_that_site_now_A": 2.09, "Cu_to_that_A": 3.42, "over_the_lowest_form_eV": {"r²SCAN": 0.0}}, {"form": "B", "Cu": {"height_A": 0.73, "neighbours_A": {"Ta": [2.55, 2.56, 2.63, 2.7, 2.7, 2.88, 2.89, 2.98, 2.99, 3.07, 3.21]}, "next_atom_beyond_those_A": 4.23, "Voronoi_volume_A3": 16.0, "from_the_nearest_Ta_site_A": 0.08, "Bader_charge_e": -1.05}, "emptiest_Ta_site_before_it_was_emptied": {"height_A": 1.94, "neighbours_A": {"Ta": [2.62, 2.76, 2.79, 2.82, 2.85, 2.85, 2.96, 2.96, 3.2, 3.2, 3.25, 3.3]}, "next_atom_beyond_those_A": 3.83, "Voronoi_volume_A3": 17.7}, "nearest_atom_to_that_site_now_A": 1.81, "Cu_to_that_A": 2.78, "over_the_lowest_form_eV": {"r²SCAN": 0.0}}, {"form": "C", "Cu": {"height_A": 2.19, "neighbours_A": {"Ta": [2.5, 2.56, 2.62, 2.8, 2.8, 2.87, 2.94, 2.95, 2.96, 2.98, 3.22]}, "next_atom_beyond_those_A": 4.23, "Voronoi_volume_A3": 16.2, "from_the_nearest_Ta_site_A": 0.4, "Bader_charge_e": -1.05}, "emptiest_Ta_site_before_it_was_emptied": {"height_A": 0.67, "neighbours_A": {"Ta": [2.62, 2.67, 2.79, 2.83, 2.83, 2.98, 2.98, 3.05, 3.05, 3.07, 3.07, 3.25]}, "next_atom_beyond_those_A": 4.28, "Voronoi_volume_A3": 17.3}, "nearest_atom_to_that_site_now_A": 2.29, "Cu_to_that_A": 3.19, "over_the_lowest_form_eV": {"r²SCAN": 0.28}}, {"form": "D", "Cu": {"height_A": 0.73, "neighbours_A": {"Ta": [2.58, 2.61, 2.71, 2.8, 2.84, 2.92, 2.93, 2.96, 2.96, 3.0, 3.06, 3.3]}, "next_atom_beyond_those_A": 4.29, "Voronoi_volume_A3": 16.5, "from_the_nearest_Ta_site_A": 0.1, "Bader_charge_e": -0.89}, "emptiest_Ta_site_before_it_was_emptied": {"height_A": 0.67, "neighbours_A": {"Ta": [2.62, 2.67, 2.79, 2.83, 2.83, 2.98, 2.98, 3.05, 3.05, 3.07, 3.07, 3.25]}, "next_atom_beyond_those_A": 4.28, "Voronoi_volume_A3": 17.3}, "nearest_atom_to_that_site_now_A": 2.19, "Cu_to_that_A": 4.64, "over_the_lowest_form_eV": {"r²SCAN": 0.28}}, {"form": "E", "Cu": {"height_A": 1.05, "neighbours_A": {"Ta": [2.77, 2.8, 2.82, 2.86, 2.88, 2.97, 2.98, 3.1, 3.13, 3.3, 3.34, 3.49, 3.5]}, "next_atom_beyond_those_A": 3.95, "Voronoi_volume_A3": 19.8, "from_the_nearest_Ta_site_A": 0.35, "Bader_charge_e": -0.61}, "emptiest_Ta_site_before_it_was_emptied": {"height_A": 0.67, "neighbours_A": {"Ta": [2.62, 2.67, 2.79, 2.83, 2.83, 2.98, 2.98, 3.05, 3.05, 3.07, 3.07, 3.25]}, "next_atom_beyond_those_A": 4.28, "Voronoi_volume_A3": 17.3}, "nearest_atom_to_that_site_now_A": 2.29, "Cu_to_that_A": 2.97, "over_the_lowest_form_eV": {"r²SCAN": 1.45}}], "lowest_form_over_the_lowest_state_of_Cu_here_eV": {"r²SCAN": 1.45, "PBEsol": 1.38, "RPBE": 1.33}, "main_hops": [{"hop": 1, "between_forms": ["one that isn't listed", "C"], "atoms_that_move_A": [["Cu", 2.94], ["Ta", 1.95]], "Cu_at_the_top": {"height_A": 0.69, "neighbours_A": {"Ta": [2.59, 2.64, 2.64, 2.81]}, "next_atom_beyond_those_A": 3.11, "Voronoi_volume_A3": 20.4, "Bader_charge_e": -0.65}, "top_over_the_lowest_form_eV": {"r²SCAN": 1.61}}, {"hop": 2, "between_forms": ["B", "C"], "atoms_that_move_A": [["Cu", 3.18]], "Cu_at_the_top": {"height_A": 1.44, "neighbours_A": {"Ta": [2.45, 2.6, 2.6, 2.7]}, "next_atom_beyond_those_A": 3.01, "Voronoi_volume_A3": 19.3, "Bader_charge_e": -0.67}, "top_over_its_two_ends_eV": {"r²SCAN": [1.64, 1.37]}, "top_over_the_lowest_form_eV": {"r²SCAN": 1.65}}, {"hop": 3, "between_forms": ["one that isn't listed", "one that isn't listed"], "atoms_that_move_A": [["Ta", 2.15]], "Ta_at_the_top": {"height_A": 0.65, "neighbours_A": {"Ta": [2.74, 2.8, 2.83, 2.86, 2.97, 3.13, 3.41], "Cu": [2.77]}, "next_atom_beyond_those_A": 3.45, "Voronoi_volume_A3": 21.9, "Bader_charge_e": 0.25}, "top_over_the_lowest_form_eV": {"r²SCAN": 2.03}}, {"hop": 4, "between_forms": ["D", "E"], "atoms_that_move_A": [["Cu", 2.98], ["Ta", 2.56]], "Cu_at_the_top": {"height_A": 0.76, "neighbours_A": {"Ta": [2.68, 2.68, 2.7, 2.72, 2.75, 2.81, 2.86]}, "next_atom_beyond_those_A": 3.32, "Voronoi_volume_A3": 19.2, "Bader_charge_e": -0.71}, "top_over_its_two_ends_eV": {"r²SCAN": [1.8, 0.63]}, "top_over_the_lowest_form_eV": {"r²SCAN": 2.08}}], "lowest_route_along_[1-10]": {"hops_in_a_repeat": 10, "repeat_A": {"[1-10]": 4.67, "[11-3]": 0.0}, "highest_hop": 4, "migration_barrier_eV": {"r²SCAN": 2.08, "PBEsol": 2.04, "RPBE": 1.82}}, "lowest_route_along_[11-3]": {"hops_in_a_repeat": 10, "repeat_A": {"[1-10]": 0.0, "[11-3]": 5.48}, "highest_hop": 2, "migration_barrier_eV": {"r²SCAN": 1.65, "PBEsol": 1.62, "RPBE": 1.42}}}, {"defect": "Cu as an interstitial, or on a site beside an interstitial Ta atom", "searched": {"PET-OMAD": {"starts": 136, "forms": 50, "paths": 1157}, "r²SCAN": {"forms": 6, "paths": 6, "further_tops_looked_at": 7}}, "forms": [{"form": "A", "Cu": {"height_A": 0.81, "neighbours_A": {"Ta": [2.36, 2.39, 2.49, 2.75, 2.75, 2.79, 2.79, 2.88, 2.88]}, "next_atom_beyond_those_A": 3.32, "Voronoi_volume_A3": 14.8, "from_the_nearest_Ta_site_A": 1.7, "Bader_charge_e": -1.12}, "over_the_lowest_form_eV": {"r²SCAN": 0.0}}, {"form": "B", "Cu": {"height_A": 2.24, "neighbours_A": {"Ta": [2.37, 2.4, 2.49, 2.72, 2.72, 2.81, 2.81, 2.9, 2.9]}, "next_atom_beyond_those_A": 3.42, "Voronoi_volume_A3": 14.9, "from_the_nearest_Ta_site_A": 1.57, "Bader_charge_e": -1.12}, "host_atoms_well_off_their_sites": 1, "over_the_lowest_form_eV": {"r²SCAN": 0.14}}, {"form": "C", "Cu": {"height_A": 0.71, "neighbours_A": {"Ta": [2.6, 2.63, 2.65, 2.68, 2.76, 2.89, 2.93, 2.94, 3.04, 3.07, 3.17, 3.39]}, "next_atom_beyond_those_A": 4.32, "Voronoi_volume_A3": 16.4, "from_the_nearest_Ta_site_A": 0.21, "Bader_charge_e": -0.93}, "Ta_atom_farthest_off_a_site": {"height_A": 0.77, "neighbours_A": {"Ta": [2.42, 2.48, 2.7, 2.82, 2.85, 2.86, 2.88, 2.89, 3.05, 3.19]}, "next_atom_beyond_those_A": 3.62, "Voronoi_volume_A3": 16.2, "from_the_nearest_Ta_site_A": 1.63}, "Cu_to_that_A": 4.75, "host_atoms_well_off_their_sites": 2, "over_the_lowest_form_eV": {"r²SCAN": 0.87}}, {"form": "D", "Cu": {"height_A": 0.55, "neighbours_A": {"Ta": [2.49, 2.54, 2.55, 2.66, 2.67, 2.74, 2.8, 2.8, 3.04]}, "next_atom_beyond_those_A": 3.64, "Voronoi_volume_A3": 15.5, "from_the_nearest_Ta_site_A": 0.72, "Bader_charge_e": -1.08}, "Ta_atom_farthest_off_a_site": {"height_A": 0.35, "neighbours_A": {"Ta": [2.49, 2.59, 2.66, 2.86, 2.92, 3.05, 3.05], "Cu": [2.49]}, "next_atom_beyond_those_A": 3.31, "Voronoi_volume_A3": 17.2, "from_the_nearest_Ta_site_A": 1.48}, "Cu_to_that_A": 2.49, "host_atoms_well_off_their_sites": 2, "over_the_lowest_form_eV": {"r²SCAN": 1.39}}, {"form": "E", "Cu": {"height_A": 0.69, "neighbours_A": {"Ta": [2.63, 2.64, 2.67, 2.71, 2.71, 2.82, 2.83, 3.03, 3.03, 3.25]}, "next_atom_beyond_those_A": 3.3, "Voronoi_volume_A3": 16.6, "from_the_nearest_Ta_site_A": 0.22, "Bader_charge_e": -0.97}, "Ta_atom_farthest_off_a_site": {"height_A": 1.29, "neighbours_A": {"Ta": [2.57, 2.67, 2.72, 2.74, 2.78, 2.87, 2.98, 3.03, 3.08, 3.19]}, "next_atom_beyond_those_A": 3.36, "Voronoi_volume_A3": 17.2, "from_the_nearest_Ta_site_A": 1.37}, "Cu_to_that_A": 4.81, "host_atoms_well_off_their_sites": 5, "over_the_lowest_form_eV": {"r²SCAN": 1.43}}], "lowest_form_over_the_lowest_state_of_Cu_here_eV": {"r²SCAN": 1.19, "PBEsol": 1.27, "RPBE": 1.19}, "main_hops": [{"hop": 1, "between_forms": ["A", "B"], "atoms_that_move_A": [["Cu", 3.08]], "Cu_at_the_top": {"height_A": 1.54, "neighbours_A": {"Ta": [2.3, 2.48, 2.49, 2.56, 2.59]}, "next_atom_beyond_those_A": 2.95, "Voronoi_volume_A3": 16.1, "Bader_charge_e": -0.97}, "top_over_its_two_ends_eV": {"r²SCAN": [1.28, 1.15]}, "top_over_the_lowest_form_eV": {"r²SCAN": 1.28}}, {"hop": 2, "between_forms": ["A", "B"], "atoms_that_move_A": [["Cu", 3.04], ["Ta", 1.6], ["Ta", 0.85], ["Ta", 0.8]], "Cu_at_the_top": {"height_A": 0.54, "neighbours_A": {"Ta": [2.51, 2.59, 2.59, 2.7, 2.79]}, "next_atom_beyond_those_A": 3.09, "Voronoi_volume_A3": 17.7, "Bader_charge_e": -0.78}, "top_over_its_two_ends_eV": {"r²SCAN": [1.36, 1.22]}, "top_over_the_lowest_form_eV": {"r²SCAN": 1.36}}, {"hop": 3, "between_forms": ["D", "A"], "atoms_that_move_A": [["Cu", 2.38], ["Ta", 1.94], ["Ta", 1.0]], "Cu_at_the_top": {"height_A": 0.51, "neighbours_A": {"Ta": [2.42, 2.42, 2.48, 2.5]}, "next_atom_beyond_those_A": 2.81, "Voronoi_volume_A3": 16.0, "Bader_charge_e": -1.03}, "top_over_its_two_ends_eV": {"r²SCAN": [0.16, 1.55]}, "top_over_the_lowest_form_eV": {"r²SCAN": 1.55}}, {"hop": 4, "between_forms": ["one that isn't listed", "D"], "atoms_that_move_A": [["Ta", 1.45]], "Ta_at_the_top": {"height_A": 0.08, "neighbours_A": {"Cu": [2.48], "Ta": [2.52, 2.54, 2.8, 2.81, 2.82, 2.96, 2.98]}, "next_atom_beyond_those_A": 3.51, "Voronoi_volume_A3": 17.2, "Bader_charge_e": -0.12}, "top_over_the_lowest_form_eV": {"r²SCAN": 1.59}}, {"hop": 5, "between_forms": ["C", "E"], "atoms_that_move_A": [["Ta", 1.59], ["Ta", 1.34], ["Ta", 1.08], ["Ta", 0.84]], "Ta_at_the_top": {"height_A": 3.28, "neighbours_A": {"Ta": [2.67, 2.7, 2.74, 2.77, 2.78, 2.83, 2.9, 3.01, 3.07, 3.33]}, "next_atom_beyond_those_A": 3.45, "Voronoi_volume_A3": 17.7, "Bader_charge_e": -0.3}, "top_over_its_two_ends_eV": {"r²SCAN": [0.81, 0.24]}, "top_over_the_lowest_form_eV": {"r²SCAN": 1.68}}], "lowest_route_along_[1-10]": {"hops_in_a_repeat": 8, "repeat_A": {"[1-10]": 4.67, "[11-3]": 0.0}, "highest_hop": 5, "migration_barrier_eV": {"r²SCAN": 1.68, "PBEsol": 1.58, "RPBE": 1.47}}, "lowest_route_along_[11-3]": {"hops_in_a_repeat": 4, "repeat_A": {"[1-10]": 0.0, "[11-3]": 5.48}, "highest_hop": 2, "migration_barrier_eV": {"r²SCAN": 1.36, "PBEsol": 1.31, "RPBE": 1.2}}}], "result": {"in the perfect crystal": {"carried_in_r²SCAN_by": "Cu as an interstitial, or on a site beside an interstitial Ta atom", "activation_energy_eV": {"r²SCAN": 2.85, "PBEsol": 3.13, "RPBE": 2.95}}, "along [1-10]": {"carried_in_r²SCAN_by": "Cu as an interstitial, or on a site beside an interstitial Ta atom", "activation_energy_eV": {"r²SCAN": 2.87, "PBEsol": 2.85, "RPBE": 2.66}}, "along [11-3]": {"carried_in_r²SCAN_by": "Cu as an interstitial, or on a site beside an interstitial Ta atom", "activation_energy_eV": {"r²SCAN": 2.55, "PBEsol": 2.58, "RPBE": 2.39}}, "segregation_energy_eV_negative_if_bound": {"r²SCAN": -0.93, "PBEsol": -0.95, "RPBE": -0.84}, "easiest_top_over_the_lowest_state_in_the_perfect_crystal_eV": {"r²SCAN": 1.62, "PBEsol": 1.63, "RPBE": 1.55}, "easiest_direction_less_the_perfect_crystal_eV": {"r²SCAN": -0.3, "PBEsol": -0.55, "RPBE": -0.56}, "agreement": "The methods agree on the sign. In r²SCAN, PBEsol and RPBE the activation energy is lower along the boundary. They span 0.26 eV, or 46% of the largest.", "with_the_segregation_energy_counted": {"about": "That difference plus the segregation energy is the change in the activation energy of the flux of Cu, while it's dilute and in equilibrium with the perfect crystal. A strongly bound one soon fills its sites, and then gains less.", "easiest_direction_less_the_perfect_crystal_eV": {"r²SCAN": -1.23, "PBEsol": -1.5, "RPBE": -1.41}, "agreement": "The methods agree on the sign. In r²SCAN, PBEsol and RPBE that flux has a lower activation energy along the boundary. They span 0.27 eV, or 18% of the largest."}, "log10_rates": {"about": "The common logarithm of (kT/h) exp(−E/kT), per second, with that activation energy as E. The prefactor is assumed, and entropies and correlation are left out, so it may be off by a few powers of ten.", "at_100_C": {"easiest direction": {"r²SCAN": -21.5, "PBEsol": -22.0, "RPBE": -19.4, "spread": 2.6}, "perfect crystal": {"r²SCAN": -25.6, "PBEsol": -29.4, "RPBE": -27.0, "spread": 3.8}}, "at_400_C": {"easiest direction": {"r²SCAN": -5.9, "PBEsol": -6.2, "RPBE": -4.7, "spread": 1.5}, "perfect crystal": {"r²SCAN": -8.2, "PBEsol": -10.3, "RPBE": -8.9, "spread": 2.1}}}}, "structures": {"of": "Cu as an interstitial, or on a site beside an interstitial Ta atom, at the boundary, relaxed in r²SCAN", "cell_A": [[9.3474, 5.4804, 0.0], [-9.3474, 5.4804, 0.0], [0.0, 0.0, 28.3857]], "boundary_at_z_A": 14.19, "symbols": "Ta Ta Ta Ta Ta Ta Ta Ta Ta Ta Ta Ta Ta Ta Ta Ta Ta Ta Ta Ta Ta Ta Ta Ta Ta Ta Ta Ta Ta Ta Ta Ta Ta Ta Ta Ta Ta Ta Ta Ta Ta Ta Ta Ta Ta Ta Ta Ta Ta Ta Ta Ta Ta Ta Ta Ta Ta Ta Ta Ta Ta Ta Ta Ta Ta Ta Ta Ta Ta Ta Ta Ta Ta Ta Ta Ta Ta Ta Ta Ta Ta Ta Ta Ta Ta Ta Ta Ta Ta Ta Ta Ta Ta Ta Ta Ta Ta Ta Ta Ta Ta Ta Ta Ta Ta Ta Ta Ta Ta Ta Ta Ta Ta Ta Ta Ta Ta Ta Ta Ta Ta Ta Ta Ta Ta Ta Ta Ta Ta Ta Ta Ta Ta Ta Ta Ta Ta Ta Ta Ta Ta Ta Ta Ta Ta Ta Ta Ta Ta Ta Ta Ta Ta Ta Ta Ta Ta Ta Ta Ta Cu", "lowest_form_A": [[-3.5, 7.37, 0.67], [-1.17, 5.78, 0.79], [-3.5, 9.86, 1.94], [-3.5, 7.12, 26.45], [-1.17, 8.52, 27.6], [-3.5, 10.11, 27.72], [1.17, 1.89, 0.67], [3.5, 0.3, 0.79], [1.17, 4.38, 1.94], [1.17, 1.64, 26.45], [3.5, 3.04, 27.6], [1.17, 4.63, 27.72], [1.17, 7.37, 0.67], [3.5, 5.78, 0.79], [1.17, 9.86, 1.94], [1.17, 7.12, 26.45], [3.5, 8.52, 27.6], [1.17, 10.11, 27.72], [5.84, 7.37, 0.67], [8.18, 5.78, 0.79], [5.84, 9.86, 1.94], [5.84, 7.12, 26.45], [8.18, 8.52, 27.6], [5.84, 10.11, 27.72], [-1.17, 8.3, 2.43], [-3.51, 6.84, 3.28], [-1.17, 10.81, 3.88], [-3.51, 9.33, 4.63], [-1.18, 7.84, 5.32], [-3.52, 6.33, 6.01], [-1.18, 10.34, 6.72], [-3.52, 8.84, 7.39], [-1.17, 7.34, 8.11], [-3.53, 5.81, 8.78], [-1.16, 9.84, 9.5], [-3.54, 8.37, 10.09], [-1.2, 6.83, 10.89], [-3.54, 10.87, 11.7], [-1.15, 9.32, 12.23], [-3.54, 7.96, 12.69], [-1.26, 6.29, 13.57], [-1.3, 8.97, 14.87], [-3.54, 10.63, 15.06], [-1.22, 6.51, 16.23], [-3.55, 8.35, 17.13], [-1.14, 9.61, 17.52], [-3.54, 5.61, 18.12], [-1.2, 7.11, 18.89], [-3.54, 8.63, 19.73], [-1.16, 10.12, 20.29], [-3.53, 6.07, 20.98], [-1.17, 7.6, 21.67], [-3.52, 9.1, 22.4], [-1.17, 10.6, 23.07], [-3.51, 6.59, 23.76], [-1.17, 8.08, 24.51], [-3.51, 9.59, 25.11], [-1.17, 5.56, 25.97], [3.5, 2.82, 2.43], [1.17, 1.36, 3.28], [3.5, 5.33, 3.89], [1.16, 3.85, 4.63], [3.49, 2.36, 5.32], [1.16, 0.86, 6.03], [3.48, 4.86, 6.72], [1.14, 3.35, 7.42], [3.46, 1.86, 8.11], [1.15, 0.36, 8.84], [3.44, 4.36, 9.5], [1.13, 2.86, 10.28], [3.47, 1.35, 10.89], [1.12, 5.37, 11.73], [3.41, 3.84, 12.23], [1.18, 2.38, 13.37], [3.53, 0.81, 13.57], [3.56, 3.49, 14.87], [1.17, 5.1, 14.94], [3.47, 1.03, 16.23], [1.15, 2.63, 16.62], [3.4, 4.13, 17.52], [1.14, 0.14, 18.1], [3.46, 1.63, 18.89], [1.13, 3.11, 19.55], [3.44, 4.64, 20.28], [1.15, 0.62, 20.96], [3.47, 2.12, 21.68], [1.15, 3.61, 22.37], [3.48, 5.12, 23.07], [1.16, 1.12, 23.75], [3.5, 2.6, 24.51], [1.16, 4.11, 25.11], [3.51, 0.08, 25.97], [3.51, 8.29, 2.42], [1.16, 6.84, 3.28], [3.5, 10.81, 3.88], [1.16, 9.33, 4.63], [3.49, 7.84, 5.32], [1.15, 6.34, 6.02], [3.49, 10.32, 6.72], [1.16, 8.83, 7.42], [3.47, 7.34, 8.12], [1.13, 5.84, 8.84], [3.47, 9.82, 9.53], [1.14, 8.34, 10.27], [3.46, 6.83, 10.89], [1.15, 10.85, 11.73], [3.48, 9.28, 12.26], [1.08, 7.86, 13.37], [3.45, 6.28, 13.52], [3.39, 9.0, 14.86], [1.09, 10.58, 14.95], [3.46, 6.53, 16.14], [1.11, 8.11, 16.62], [3.46, 9.55, 17.49], [1.12, 5.62, 18.09], [3.46, 7.11, 18.86], [1.15, 8.59, 19.55], [3.48, 10.09, 20.25], [1.14, 6.1, 20.96], [3.48, 7.61, 21.66], [1.16, 9.09, 22.37], [3.5, 10.58, 23.07], [1.16, 6.6, 23.75], [3.5, 8.08, 24.5], [1.17, 9.59, 25.11], [3.5, 5.56, 25.96], [8.18, 8.29, 2.42], [5.84, 6.84, 3.28], [8.18, 10.81, 3.88], [5.83, 9.33, 4.62], [8.17, 7.84, 5.32], [5.83, 6.34, 6.02], [8.16, 10.32, 6.72], [5.82, 8.82, 7.41], [8.16, 7.34, 8.12], [5.82, 5.85, 8.82], [8.15, 9.82, 9.53], [5.81, 8.32, 10.26], [8.16, 6.83, 10.89], [5.8, 10.8, 11.61], [8.12, 9.28, 12.26], [5.8, 7.82, 13.32], [8.16, 6.28, 13.52], [8.21, 9.0, 14.86], [5.8, 10.32, 14.68], [8.14, 6.53, 16.13], [5.8, 8.1, 16.6], [8.15, 9.55, 17.49], [5.8, 5.66, 18.14], [8.16, 7.11, 18.86], [5.81, 8.6, 19.53], [8.15, 10.09, 20.25], [5.82, 6.13, 20.97], [8.17, 7.61, 21.66], [5.83, 9.08, 22.36], [8.16, 10.58, 23.07], [5.84, 6.6, 23.76], [8.18, 8.08, 24.5], [5.84, 9.59, 25.11], [8.18, 5.56, 25.96], [-3.54, 7.32, 15.0]], "top_of_the_easiest_route_A": [[-3.5, 7.37, 0.67], [-1.17, 5.78, 0.79], [-3.5, 9.86, 1.94], [-3.5, 7.12, 26.45], [-1.17, 8.52, 27.6], [-3.5, 10.11, 27.72], [1.17, 1.89, 0.67], [3.5, 0.3, 0.79], [1.17, 4.38, 1.94], [1.17, 1.64, 26.45], [3.5, 3.04, 27.6], [1.17, 4.63, 27.72], [1.17, 7.37, 0.67], [3.5, 5.78, 0.79], [1.17, 9.86, 1.94], [1.17, 7.12, 26.45], [3.5, 8.52, 27.6], [1.17, 10.11, 27.72], [5.84, 7.37, 0.67], [8.18, 5.78, 0.79], [5.84, 9.86, 1.94], [5.84, 7.12, 26.45], [8.18, 8.52, 27.6], [5.84, 10.11, 27.72], [-1.17, 8.29, 2.42], [-3.51, 6.84, 3.28], [-1.17, 10.81, 3.88], [-3.51, 9.32, 4.63], [-1.18, 7.83, 5.32], [-3.52, 6.32, 6.02], [-1.18, 10.32, 6.71], [-3.52, 8.79, 7.41], [-1.2, 7.32, 8.12], [-3.53, 5.82, 8.85], [-1.18, 9.82, 9.47], [-3.54, 8.29, 10.31], [-1.16, 6.75, 10.87], [-3.54, 11.0, 11.26], [-1.18, 9.2, 12.12], [-3.54, 9.89, 13.48], [-1.2, 6.29, 13.49], [-1.25, 9.05, 14.9], [-3.54, 10.86, 15.77], [-1.17, 6.55, 16.11], [-3.54, 8.1, 16.66], [-1.19, 9.63, 17.53], [-3.54, 5.63, 18.11], [-1.2, 7.12, 18.85], [-3.54, 8.58, 19.57], [-1.18, 10.11, 20.28], [-3.53, 6.12, 20.96], [-1.19, 7.61, 21.66], [-3.52, 9.09, 22.37], [-1.18, 10.6, 23.07], [-3.51, 6.6, 23.76], [-1.17, 8.08, 24.51], [-3.51, 9.59, 25.11], [-1.17, 5.56, 25.97], [3.51, 2.81, 2.42], [1.17, 1.36, 3.27], [3.5, 5.33, 3.88], [1.16, 3.85, 4.63], [3.5, 2.35, 5.32], [1.16, 0.85, 6.01], [3.48, 4.84, 6.71], [1.16, 3.33, 7.42], [3.49, 1.83, 8.12], [1.15, 0.35, 8.82], [3.46, 4.34, 9.46], [1.14, 2.85, 10.3], [3.43, 1.27, 10.87], [1.14, 5.34, 11.77], [3.45, 3.72, 12.12], [1.11, 2.34, 13.45], [3.47, 0.81, 13.5], [3.51, 3.56, 14.9], [1.16, 5.15, 15.02], [3.43, 1.07, 16.11], [1.15, 2.69, 16.65], [3.46, 4.15, 17.53], [1.14, 0.17, 18.13], [3.48, 1.64, 18.85], [1.15, 3.14, 19.55], [3.47, 4.63, 20.28], [1.15, 0.65, 20.98], [3.49, 2.13, 21.66], [1.16, 3.62, 22.37], [3.5, 5.12, 23.07], [1.16, 1.13, 23.76], [3.5, 2.6, 24.51], [1.17, 4.11, 25.11], [3.5, 0.08, 25.97], [3.5, 8.3, 2.42], [1.16, 6.84, 3.28], [3.5, 10.81, 3.88], [1.16, 9.33, 4.63], [3.49, 7.84, 5.31], [1.15, 6.34, 6.01], [3.48, 10.33, 6.72], [1.14, 8.81, 7.42], [3.46, 7.35, 8.1], [1.13, 5.83, 8.82], [3.47, 9.8, 9.53], [1.13, 8.33, 10.3], [3.39, 6.83, 10.86], [1.13, 10.82, 11.77], [3.49, 9.26, 12.23], [1.16, 7.82, 13.45], [3.51, 6.23, 13.51], [3.46, 9.07, 14.84], [1.1, 10.64, 15.02], [3.37, 6.65, 16.16], [1.11, 8.16, 16.65], [3.45, 9.62, 17.49], [1.12, 5.65, 18.13], [3.43, 7.16, 18.89], [1.13, 8.62, 19.55], [3.47, 10.13, 20.26], [1.14, 6.13, 20.97], [3.47, 7.64, 21.67], [1.15, 9.1, 22.37], [3.49, 10.6, 23.07], [1.16, 6.61, 23.76], [3.5, 8.09, 24.5], [1.16, 9.59, 25.11], [3.51, 5.56, 25.96], [8.18, 8.3, 2.42], [5.84, 6.84, 3.27], [8.18, 10.81, 3.88], [5.83, 9.33, 4.63], [8.18, 7.84, 5.31], [5.83, 6.34, 5.98], [8.17, 10.33, 6.72], [5.82, 8.84, 7.41], [8.18, 7.35, 8.1], [5.82, 5.86, 8.67], [8.16, 9.8, 9.52], [5.81, 8.36, 10.25], [8.23, 6.83, 10.86], [5.81, 10.81, 11.77], [8.13, 9.26, 12.23], [5.81, 7.82, 13.46], [8.1, 6.23, 13.51], [8.14, 9.08, 14.84], [5.8, 10.58, 15.08], [8.23, 6.65, 16.17], [5.8, 8.2, 16.73], [8.16, 9.62, 17.49], [5.81, 5.69, 18.34], [8.18, 7.16, 18.89], [5.81, 8.65, 19.58], [8.17, 10.13, 20.26], [5.82, 6.14, 21.02], [8.18, 7.64, 21.68], [5.83, 9.11, 22.37], [8.17, 10.6, 23.07], [5.84, 6.61, 23.77], [8.18, 8.09, 24.51], [5.84, 9.59, 25.11], [8.18, 5.56, 25.96], [-3.54, 7.38, 13.65]]}, "run_times": ["search for forms and paths on the learned potential PET-OMAD, 10 runs (159 to 161 atoms): 2 to 355 s each on 8 vCPUs (AMD EPYC 9755).", "search for forms and paths on the learned potential PET-OMAD, 2 runs (159 to 161 atoms): 1,843 to 4,860 s each on 16 vCPUs (AMD EPYC 9755).", "force constants on the learned potential PET-OMAD, from which DFT's optimiser starts, 17 runs (159 to 161 atoms): 23 to 83 s each on 8 vCPUs (AMD EPYC 9755).", "r²SCAN relaxations of forms, paths and saddles in the DFT code, 19 runs (159 to 161 atoms): 22 to 246 s each on one H100.", "r²SCAN single point, with a search for lower electronic states, in the DFT code, 25 runs (127 to 161 atoms): 56 to 99 s each on one H100.", "PBEsol stresses of the perfect crystal, for its lattice, in the DFT code (1 atoms): 38 s on 16 vCPUs (Intel Xeon).", "PBEsol single point, with a search for lower electronic states, in the DFT code, 18 runs (127 to 161 atoms): 18 to 48 s each on one H100.", "RPBE stresses of the perfect crystal, for its lattice, in the DFT code (1 atoms): 9 s on 16 vCPUs (Intel Xeon).", "RPBE single point, with a search for lower electronic states, in the DFT code, 18 runs (127 to 161 atoms): 17 to 62 s each on one H100.", "search for forms and paths on the learned potential PET-MAD, 15 runs (127 to 129 atoms): 2 to 884 s each on 8 vCPUs (AMD EPYC, AMD EPYC 9755, Intel Xeon).", "r²SCAN relaxations of forms, paths and saddles in the DFT code, 18 runs (127 to 129 atoms): 396 to 10,937 s each on 8 vCPUs (AMD EPYC, AMD EPYC 9755, Intel Xeon, Intel Xeon 6975P-C).", "r²SCAN single point, with a search for lower electronic states, in the DFT code, 4 runs (128 to 129 atoms): 1,254 to 1,582 s each on 16 vCPUs (AMD EPYC 9755, Intel Xeon 6975P-C)."]}